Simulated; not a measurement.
{"formula": "Ba2CrNbS6", "space_group": "C2/m", "property": "barrier to an ion's migration", "of": {"ion": "Ba", "charge": 2, "mechanism": "vacancy", "path": "the easiest"}, "method": {"name": "r²SCAN in a supercell, on paths from nudged elastic bands in the learned potential PET-OMat", "program": "The DFT code, with UPET 0.3.1 and ASE 3.30 for the paths", "known_error": ""}, "notes": ["The barrier is the least energy, above the lowest form of one isolated vacancy, at which the hops that were found join into an endless path. The energy to make the vacancy, its binding to other defects, and zero-point motion are left out.", "The supercell has 120 atoms and repeats every 11.8 Å, with the crystal's lattice held. The vacancy is made by removing Ba²⁺, against a uniform background charge, so no polaron goes with it.", "The potential's own figures and the size corrections come from structures that the learned potential PET-OMat relaxed and DFT didn't. The potential was trained on PBE, and has no notion of charge.", "Each energy has its own size correction, for the strain between the defect and its periodic copies, which the potential finds in a cell of 240 atoms. By a sum over point charges, the charge's interaction with its copies makes the barrier too high by about 0.4 eV divided by the static permittivity, which wasn't calculated.", "PET-OMat takes no spins as input, and learned mostly from parallel ones.", "An element's sites are numbered in the order in which the structure lists them.", "The search follows a limited number of forms and hops, and can miss a lower path.", "Fixed settings of the search for hops, unless a run says otherwise: BFGS relaxes the defect's forms to 0.015 eV/Å or for 150 steps, whichever comes first. Each hop is first relaxed halfway along, in up to 5 of the roomiest ways past the atoms in between. Only hops that may bear on a barrier, and a few more, get a band, by one of those ways. Another way gets one only if its middle lies below that band's top, so a lower way can be missed. A band starts with 5 to 9 images between its ends, and has springs of 1 eV/Å² and the improved tangent. FIRE moves it to 0.3 eV/Å or for 25 steps, and then, with its top image climbing and looser limits for the others, to 0.04 eV/Å or for 80 steps. A band that passes a resting place is split there. A top image that hasn't settled is then moved on its own, by BFGS. A hop is given up if its ends relax to other places, if over 0.12 eV/Å is left on its top image, or if an atom jumps over 2.2 Å between images. In a larger cell BFGS relaxes each form and saddle to 0.01 eV/Å or for 110 steps, with a saddle kept from moving along its unstable mode, or along its band if none is found. It counts as lost there if its fastest atom's distance to one of its 4 nearest neighbours changes by over 0.3 Å. Any band still running 120 minutes into the search is stopped, and so is any relaxation at 180 minutes.", "Fixed settings of the denser bands in PET-OMat: up to 12 hops that still have no saddle, and may decide the easiest path or the barrier that was asked for, get such bands from two starts, and keep the lower. Those have 7 to 35 images between their ends, whatever number the run has set, and springs of 5 eV/Å². FIRE moves them whole for up to 250 steps, and only then do their top images climb, by BFGS. They are given up 220 minutes into the search, and in this potential the search's other two limits on time are 180 minutes longer than usual.", "Fixed settings of DFT's correction of a hop: it takes up to 10 quasi-Newton steps, which start from the potential's force constants and move no atom over 0.2 Å. They end once the next is predicted to change the energy by under 0.02 eV, or 0.06 after the last that is allowed, and that change is added. A saddle whose first forces reach 0.15 eV/Å (rms) is also tested by a step off it, if any step is left.", "The remaining notes are on the crystal's structure and ground state.", "r²SCAN can choose the wrong magnetic order, or give one to a crystal that really has none."], "caution": "The crystal's structure or ground state is in some doubt; see the notes after the results.", "values": {"barrier_eV": 1.81, "path_crosses_the_crystal": "in the ab plane", "hops_calculated_in_DFT": [{"between": "Ba1 and Ba1", "length_Å": 4.86, "direction": "along ⟨121⟩", "saddle_above_the_lowest_form_eV": 1.81}], "energy_above_the_lowest_form_eV": {"Ba1": 0.0, "Ba2": 0.21}, "neighbours_of_the_moving_ion": {"at_the_limiting_saddle": "6 S at 2.94 to 3.39 Å and 2 Nb at 3.68 Å", "nearest_other_atom_there": "Cr at 4.25 Å", "nearest_S_there_had_they_not_moved": "2.29 to 4.07 Å", "nearest_S_when_it_is_on_its_lattice_site": "9 at 3.21 to 3.43 Å"}, "size_correction_in_the_barrier_eV": -0.07, "by_the_learned_potential_alone": {"barrier_eV": 1.61, "energies_along_the_limiting_hop_without_size_correction_eV": [0.0, 0.17, 0.39, 0.82, 1.37, 1.68, 1.39, 0.86, 0.43, 0.19, 0.0], "limiting_hop_bows_by_Å": 0.1}}, "structure": {"cell": {"a": 11.84, "b": 6.819, "c": 12.382, "beta": 112.58}, "sites": [["Ba", "4i", 0.1276, 0, 0.3667], ["Ba", "4i", 0.2868, 0, 0.8772], ["Cr", "4i", 0.4266, 0, 0.2432], ["Nb", "2a", 0, 0, 0], ["Nb", "2d", 0, 0.5, 0.5], ["S", "4i", 0.222, 0, 0.1001], ["S", "4i", 0.3671, 0, 0.6106], ["S", "8j", 0.0147, 0.2516, 0.8652], ["S", "8j", 0.1226, 0.257, 0.6425]], "relaxed_in": "r²SCAN", "starting_structure": "a calculated one from the Alexandria database"}, "ground_state": {"method": "r²SCAN", "program": "dft", "energy_above_hull_meV_per_atom": 24, "magnetic_order": "antiferromagnetic"}, "notes_on_the_results": {"notes": ["As the potential relaxes it, without DFT, the vacancy is lowest at Ba1. It is 0.11 eV higher at Ba2.", "The path that was followed crosses the crystal along b. With other hops, which only the potential followed here and puts no higher than the limiting one, a path crosses the crystal in the ab plane.", "The supercell's net moment is 0.0 μB with the vacancy at rest, and 0.0 at the saddle. Each was started from one pattern of spins, and other states of the spins or orbitals, which weren't searched, could shift the barrier.", "On the potential's vacancy and saddle, r²SCAN found forces of 0.08 eV/Å (rms). Relaxing them in r²SCAN moved atoms by up to 0.09 Å. That took 1 step for the vacancy and 1 step for the saddle.", "Of 13 candidate hops, the potential has a finished band for 6. With no correction for the cell's size, it has the limiting hop's top at 1.68 eV. The lowest hops that this calculation left to the potential are one from Ba1 to Ba1, of 5.26 Å along [1 0 −1], with its top at 1.58 eV; one from Ba1 to Ba2, of 4.67 Å in the ac plane, at 1.84 eV; one from Ba1 to Ba2, of 4.91 Å, at 1.97 eV. Those with no finished band include one from Ba1 to Ba2, of 5.86 Å in the ac plane, whose roughly relaxed middle lies at 3.50 eV.", "Joining hops into one network in all three directions takes 2.61 eV, by a calculation that rests partly on structures which only the potential relaxed.", "In the supercell the potential has 1.68 eV for the saddle that limits its own easiest path, and on the same structures, with no atom moved, a second potential, MACE-MPA-0, has 1.26 eV.", "The remaining notes are on the crystal's structure and ground state.", "The crystal's relaxation began in space group R-3m with 20 atoms in the primitive cell, and didn't keep that symmetry.", "Without a U, the gap in r²SCAN of a compound with moments on an open d shell can be several times too narrow."]}, "run_times": {"this_property": ["The learned potential PET-OMat, relaxations and nudged elastic bands for a vacancy's hops, then single points of the smaller cell in MACE-MPA-0 (119 atoms, at least 6 paths, minima and saddles relaxed again with 239 atoms): 7.1 min on 16 vCPUs (AMD EPYC).", "The learned potential PET-OMat, finite-difference Hessian to precondition DFT's steps, 3 runs (119 atoms): 2.0 to 2.1 min each on 4 vCPUs (AMD EPYC), summing to 6.1 min.", "r²SCAN single point, 6 runs (119 atoms, 2 k-points, spin-polarised, charged cell): 35 s to 2.4 min each on 16 vCPUs, summing to 5.7 min.", "Together these used 3.8 vCPU-hours."]}}